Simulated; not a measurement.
{"material": "amorphous B₁O₀.₆N₀.₆ on GaN", "family": "amorphous insulators on GaN and silicon carbide", "design": {"channel": "GaN", "host": "B", "guest": null, "share": 0.2, "nitrogen": 0.5}, "what": "one periodic stack of amorphous B₁O₀.₆N₀.₆ and GaN(0001), with two interfaces", "formula": "Ga120B69H18N165O45", "method": "Quenched from the melt with the learned potential PET-MAD, and partly relaxed in r²SCAN with the channel's inner planes held. The barriers use this stack's line-up, HSE06 edges for the channel, and dielectric-dependent PBE0 edges for the vibrating glass. The channel is two mirrored halves, whose backs are capped with hydrogen and face each other across a gap.", "check_against_measurements": {"summary": "Barriers for holes were compared with 18 photoemission values from three groups, mostly of simple oxides on GaN. A change of insulator within one group's values was 0.63 eV off, against 1.03 eV for predicting no change, but among the metal oxides alone it was hardly better than predicting no change. Barriers for electrons failed the same check (1.6 eV off, no better than no change), and oxynitrides, the interface's own dipole and the other properties are unchecked.", "properties": {"barrier for holes": {"bar": "missed, with an error in a change of 0.63 eV, where 0.5 was allowed and predicting no change gives 1.03", "least_change_taken_as_resolved": "0.65 eV"}}, "failed": {"barrier for electrons": "an error in a change of 1.63 eV, against a bar of 0.50 and 1.60 for predicting no change"}}, "known_limit": "Against 12 measured cases on GaN and SiC, ten of this method's conduction edges were within about 0.8 eV, as often high as low. MgO's was about 3 eV too low, and that of an oxide of Al and Ti 1.5 eV too high. So a change in the barrier for electrons between insulators was no better than predicting none.", "caveats": ["By our own rule, a cell is partly crystallised if its cations' strongest Bragg peak is over half a perfect crystal's. Glassy ones have 0.15 to 0.4 of it, and some lie between.", "The hybrid's gaps of these glasses can miss those of real films by about 2 eV either way. Silica's is 9.9 eV against a measured 8.9 (Afanas'ev and Stesmans, 2000), and MgO's barriers on GaN are 2.3 eV for holes and 0.1 for electrons, against a measured 1.2 and 2.8 (Supardan and colleagues, 2019)."], "quench_ps": 13.8, "partly_crystallised": false, "strongest_bragg_peak_of_the_cations": 0.148, "barriers_ev": {"electrons": null, "holes": null}, "r2scan_gap_at_one_k_point_ev": 0.167, "largest_force_left_ev_angstrom": 0.214, "structure_from_learned_potential": {"lattice_angstrom": [[9.567, 5.524, 0.0], [-9.567, 5.524, 0.0], [0.0, 0.0, 47.796]], "sites_fractional": [["Ga", 0.0039, 0.5006, 0.5865], ["Ga", 0.1597, 0.8281, 0.5882], ["Ga", 0.001, 0.0075, 0.5877], ["Ga", 0.1729, 0.3368, 0.5846], ["Ga", 0.3356, 0.6773, 0.5835], ["Ga", 0.3533, 0.1692, 0.5877], ["Ga", 0.5043, 0.4928, 0.5843], ["Ga", 0.6567, 0.8173, 0.5894], ["Ga", 0.4993, 0.0123, 0.5861], ["Ga", 0.6758, 0.3397, 0.5814], ["Ga", 0.8302, 0.6693, 0.5863], ["Ga", 0.8339, 0.1684, 0.5882], ["N", 0.1672, 0.6677, 0.573], ["N", 0.3235, 0.9914, 0.5728], ["N", 0.1782, 0.1701, 0.5754], ["N", 0.3381, 0.5065, 0.5748], ["N", 0.5043, 0.8427, 0.5746], ["N", 0.5049, 0.329, 0.5697], ["N", 0.6638, 0.6626, 0.5715], ["N", 0.8253, 0.9943, 0.576], ["N", 0.6726, 0.1666, 0.5723], ["N", 0.843, 0.5098, 0.5724], ["N", 0.9981, 0.8389, 0.5748], ["N", 0.0028, 0.3316, 0.5735], ["Ga", 0.166, 0.6673, 0.5321], ["Ga", 0.3313, 0.9986, 0.5324], ["Ga", 0.1687, 0.1661, 0.5331], ["Ga", 0.3342, 0.5008, 0.5322], ["Ga", 0.5025, 0.8359, 0.5327], ["Ga", 0.4996, 0.332, 0.5305], ["Ga", 0.667, 0.6668, 0.5317], ["Ga", 0.8315, 0.9988, 0.5337], ["Ga", 0.6677, 0.1657, 0.5318], ["Ga", 0.8351, 0.5025, 0.5319], ["Ga", 0.9999, 0.8342, 0.5332], ["Ga", 0.9993, 0.3328, 0.5324], ["N", 0.0, 0.5, 0.5193], ["N", 0.1667, 0.8333, 0.5193], ["N", 0.0, 0.0, 0.5193], ["N", 0.1667, 0.3333, 0.5193], ["N", 0.3333, 0.6667, 0.5193], ["N", 0.3333, 0.1667, 0.5193], ["N", 0.5, 0.5, 0.5193], ["N", 0.6667, 0.8333, 0.5193], ["N", 0.5, 0.0, 0.5193], ["N", 0.6667, 0.3333, 0.5193], ["N", 0.8333, 0.6667, 0.5193], ["N", 0.8333, 0.1667, 0.5193], ["Ga", 0.0, 0.5, 0.4784], ["Ga", 0.1667, 0.8333, 0.4784], ["Ga", 0.0, 0.0, 0.4784], ["Ga", 0.1667, 0.3333, 0.4784], ["Ga", 0.3333, 0.6667, 0.4784], ["Ga", 0.3333, 0.1667, 0.4784], ["Ga", 0.5, 0.5, 0.4784], ["Ga", 0.6667, 0.8333, 0.4784], ["Ga", 0.5, 0.0, 0.4784], ["Ga", 0.6667, 0.3333, 0.4784], ["Ga", 0.8333, 0.6667, 0.4784], ["Ga", 0.8333, 0.1667, 0.4784], ["N", 0.1667, 0.6667, 0.465], ["N", 0.3333, 1.0, 0.465], ["N", 0.1667, 0.1667, 0.465], ["N", 0.3333, 0.5, 0.465], ["N", 0.5, 0.8333, 0.465], ["N", 0.5, 0.3333, 0.465], ["N", 0.6667, 0.6667, 0.465], ["N", 0.8333, 1.0, 0.465], ["N", 0.6667, 0.1667, 0.465], ["N", 0.8333, 0.5, 0.465], ["N", 0.0, 0.8333, 0.465], ["N", 1.0, 0.3333, 0.465], ["Ga", 0.1667, 0.6667, 0.424], ["Ga", 0.3333, 1.0, 0.424], ["Ga", 0.1667, 0.1667, 0.424], ["Ga", 0.3333, 0.5, 0.424], ["Ga", 0.5, 0.8333, 0.424], ["Ga", 0.5, 0.3333, 0.424], ["Ga", 0.6667, 0.6667, 0.424], ["Ga", 0.8333, 1.0, 0.424], ["Ga", 0.6667, 0.1667, 0.424], ["Ga", 0.8333, 0.5, 0.424], ["Ga", 0.0, 0.8333, 0.424], ["Ga", 1.0, 0.3333, 0.424], ["N", 0.0, 0.5, 0.4106], ["N", 0.1667, 0.8333, 0.4106], ["N", 0.0, 0.0, 0.4106], ["N", 0.1667, 0.3333, 0.4106], ["N", 0.3333, 0.6667, 0.4106], ["N", 0.3333, 0.1667, 0.4106], ["N", 0.5, 0.5, 0.4106], ["N", 0.6667, 0.8333, 0.4106], ["N", 0.5, 0.0, 0.4106], ["N", 0.6667, 0.3333, 0.4106], ["N", 0.8333, 0.6667, 0.4106], ["N", 0.8333, 0.1667, 0.4106], ["Ga", 0.0, 0.5, 0.3697], ["Ga", 0.1667, 0.8333, 0.3697], ["Ga", 0.0, 0.0, 0.3697], ["Ga", 0.1667, 0.3333, 0.3697], ["Ga", 0.3333, 0.6667, 0.3697], ["Ga", 0.3333, 0.1667, 0.3697], ["Ga", 0.5, 0.5, 0.3697], ["Ga", 0.6667, 0.8333, 0.3697], ["Ga", 0.5, 0.0, 0.3697], ["Ga", 0.6667, 0.3333, 0.3697], ["Ga", 0.8333, 0.6667, 0.3697], ["Ga", 0.8333, 0.1667, 0.3697], ["N", 0.1667, 0.6667, 0.3563], ["N", 0.3333, 1.0, 0.3563], ["N", 0.1667, 0.1667, 0.3563], ["N", 0.3333, 0.5, 0.3563], ["N", 0.5, 0.8333, 0.3563], ["N", 0.5, 0.3333, 0.3563], ["N", 0.6667, 0.6667, 0.3563], ["N", 0.8333, 1.0, 0.3563], ["N", 0.6667, 0.1667, 0.3563], ["N", 0.8333, 0.5, 0.3563], ["N", 0.0, 0.8333, 0.3563], ["N", 1.0, 0.3333, 0.3563], ["H", 0.3333, 1.0, 0.3349], ["H", 0.1667, 0.1667, 0.3349], ["H", 0.3333, 0.5, 0.3349], ["H", 0.5, 0.8333, 0.3349], ["H", 0.6667, 0.6667, 0.3349], ["H", 0.6667, 0.1667, 0.3349], ["H", 0.8333, 0.5, 0.3349], ["H", 0.0, 0.8333, 0.3349], ["H", 1.0, 0.3333, 0.3349], ["Ga", 0.0064, 0.496, 0.9983], ["Ga", 0.1672, 0.8371, 0.0058], ["Ga", 0.9898, 0.0068, 0.9971], ["Ga", 0.1679, 0.3331, 0.9988], ["Ga", 0.338, 0.6695, 0.0006], ["Ga", 0.3256, 0.1644, 0.9989], ["Ga", 0.4981, 0.4998, 0.9998], ["Ga", 0.6696, 0.8417, 0.0029], ["Ga", 0.5054, 0.0071, 0.0013], ["Ga", 0.6594, 0.3277, 0.001], ["Ga", 0.8299, 0.6646, 0.0066], ["Ga", 0.8409, 0.174, 0.9975], ["N", 0.1688, 0.6696, 0.0119], ["N", 0.3329, 0.0027, 0.0136], ["N", 0.1593, 0.1622, 0.0132], ["N", 0.3327, 0.5031, 0.0134], ["N", 0.4976, 0.8362, 0.014], ["N", 0.4931, 0.3322, 0.0133], ["N", 0.6659, 0.6669, 0.0152], ["N", 0.8313, 0.0071, 0.015], ["N", 0.674, 0.1704, 0.0142], ["N", 0.8353, 0.4984, 0.0116], ["N", 0.9979, 0.8369, 0.0111], ["N", 0.0053, 0.3355, 0.014], ["Ga", 0.1669, 0.665, 0.0547], ["Ga", 0.3354, 0.0028, 0.0551], ["Ga", 0.1654, 0.1663, 0.0537], ["Ga", 0.3326, 0.4994, 0.0543], ["Ga", 0.4997, 0.8339, 0.0548], ["Ga", 0.4986, 0.3332, 0.0542], ["Ga", 0.6646, 0.6662, 0.0557], ["Ga", 0.8337, 0.0024, 0.0548], ["Ga", 0.6693, 0.167, 0.0545], ["Ga", 0.8336, 0.4975, 0.0545], ["Ga", 0.9997, 0.8361, 0.0552], ["Ga", 0.0004, 0.332, 0.0541], ["N", 0.0, 0.5, 0.0677], ["N", 0.1667, 0.8333, 0.0677], ["N", 0.0, 0.0, 0.0677], ["N", 0.1667, 0.3333, 0.0677], ["N", 0.3333, 0.6667, 0.0677], ["N", 0.3333, 0.1667, 0.0677], ["N", 0.5, 0.5, 0.0677], ["N", 0.6667, 0.8333, 0.0677], ["N", 0.5, 0.0, 0.0677], ["N", 0.6667, 0.3333, 0.0677], ["N", 0.8333, 0.6667, 0.0677], ["N", 0.8333, 0.1667, 0.0677], ["Ga", 0.0, 0.5, 0.1087], ["Ga", 0.1667, 0.8333, 0.1087], ["Ga", 0.0, 0.0, 0.1087], ["Ga", 0.1667, 0.3333, 0.1087], ["Ga", 0.3333, 0.6667, 0.1087], ["Ga", 0.3333, 0.1667, 0.1087], ["Ga", 0.5, 0.5, 0.1087], ["Ga", 0.6667, 0.8333, 0.1087], ["Ga", 0.5, 0.0, 0.1087], ["Ga", 0.6667, 0.3333, 0.1087], ["Ga", 0.8333, 0.6667, 0.1087], ["Ga", 0.8333, 0.1667, 0.1087], ["N", 0.1667, 0.6667, 0.1221], ["N", 0.3333, 1.0, 0.1221], ["N", 0.1667, 0.1667, 0.1221], ["N", 0.3333, 0.5, 0.1221], ["N", 0.5, 0.8333, 0.1221], ["N", 0.5, 0.3333, 0.1221], ["N", 0.6667, 0.6667, 0.1221], ["N", 0.8333, 1.0, 0.1221], ["N", 0.6667, 0.1667, 0.1221], ["N", 0.8333, 0.5, 0.1221], ["N", 0.0, 0.8333, 0.1221], ["N", 1.0, 0.3333, 0.1221], ["Ga", 0.1667, 0.6667, 0.163], ["Ga", 0.3333, 1.0, 0.163], ["Ga", 0.1667, 0.1667, 0.163], ["Ga", 0.3333, 0.5, 0.163], ["Ga", 0.5, 0.8333, 0.163], ["Ga", 0.5, 0.3333, 0.163], ["Ga", 0.6667, 0.6667, 0.163], ["Ga", 0.8333, 1.0, 0.163], ["Ga", 0.6667, 0.1667, 0.163], ["Ga", 0.8333, 0.5, 0.163], ["Ga", 0.0, 0.8333, 0.163], ["Ga", 1.0, 0.3333, 0.163], ["N", 0.0, 0.5, 0.1764], ["N", 0.1667, 0.8333, 0.1764], ["N", 0.0, 0.0, 0.1764], ["N", 0.1667, 0.3333, 0.1764], ["N", 0.3333, 0.6667, 0.1764], ["N", 0.3333, 0.1667, 0.1764], ["N", 0.5, 0.5, 0.1764], ["N", 0.6667, 0.8333, 0.1764], ["N", 0.5, 0.0, 0.1764], ["N", 0.6667, 0.3333, 0.1764], ["N", 0.8333, 0.6667, 0.1764], ["N", 0.8333, 0.1667, 0.1764], ["Ga", 0.0, 0.5, 0.2174], ["Ga", 0.1667, 0.8333, 0.2174], ["Ga", 0.0, 0.0, 0.2174], ["Ga", 0.1667, 0.3333, 0.2174], ["Ga", 0.3333, 0.6667, 0.2174], ["Ga", 0.3333, 0.1667, 0.2174], ["Ga", 0.5, 0.5, 0.2174], ["Ga", 0.6667, 0.8333, 0.2174], ["Ga", 0.5, 0.0, 0.2174], ["Ga", 0.6667, 0.3333, 0.2174], ["Ga", 0.8333, 0.6667, 0.2174], ["Ga", 0.8333, 0.1667, 0.2174], ["N", 0.1667, 0.6667, 0.2307], ["N", 0.3333, 1.0, 0.2307], ["N", 0.1667, 0.1667, 0.2307], ["N", 0.3333, 0.5, 0.2307], ["N", 0.5, 0.8333, 0.2307], ["N", 0.5, 0.3333, 0.2307], ["N", 0.6667, 0.6667, 0.2307], ["N", 0.8333, 1.0, 0.2307], ["N", 0.6667, 0.1667, 0.2307], ["N", 0.8333, 0.5, 0.2307], ["N", 0.0, 0.8333, 0.2307], ["N", 1.0, 0.3333, 0.2307], ["H", 0.3333, 1.0, 0.2521], ["H", 0.1667, 0.1667, 0.2521], ["H", 0.3333, 0.5, 0.2521], ["H", 0.5, 0.8333, 0.2521], ["H", 0.6667, 0.6667, 0.2521], ["H", 0.6667, 0.1667, 0.2521], ["H", 0.8333, 0.5, 0.2521], ["H", 0.0, 0.8333, 0.2521], ["H", 1.0, 0.3333, 0.2521], ["B", 0.3658, 0.7514, 0.936], ["B", 0.2068, 0.3959, 0.7183], ["B", 0.1262, 0.3416, 0.7834], ["N", 0.1838, 0.6551, 0.762], ["N", 0.5784, 0.2929, 0.8037], ["B", 0.4708, 0.3412, 0.8033], ["O", 0.4518, 0.0763, 0.7532], ["N", 0.8978, 0.2302, 0.6303], ["N", 0.4639, 0.3392, 0.77], ["B", 0.8299, 0.9277, 0.9057], ["O", 0.378, 0.9262, 0.6548], ["B", 0.8073, 0.1867, 0.6575], ["B", 0.2928, 0.2812, 0.9499], ["B", 0.0783, 0.5357, 0.7772], ["B", 0.5787, 0.1629, 0.9522], ["B", 0.692, 0.5433, 0.6796], ["N", 0.1172, 0.7849, 0.6272], ["B", 0.8662, 0.522, 0.9232], ["B", 0.6593, 0.6359, 0.6349], ["N", 0.6929, 0.9516, 0.833], ["B", 0.5352, 0.6874, 0.9598], ["O", 0.7308, 0.2552, 0.8834], ["B", 0.1358, 0.7504, 0.7543], ["O", 0.4223, 0.7703, 0.8717], ["B", 0.7133, 0.3401, 0.6725], ["O", 0.3421, 0.7991, 0.8269], ["B", 0.0226, 0.975, 0.6822], ["O", 0.9809, 0.6301, 0.9364], ["N", 0.0882, 0.1991, 0.7826], ["B", 0.3244, 0.7272, 0.8513], ["N", 0.2893, 0.1526, 0.9595], ["N", 0.7299, 0.0614, 0.6713], ["N", 0.4346, 0.6973, 0.7708], ["B", 0.3796, 0.3566, 0.7513], ["N", 0.0446, 0.4782, 0.9601], ["N", 0.0065, 0.5096, 0.6259], ["N", 0.0461, 0.3951, 0.7699], ["N", 0.6617, 0.8125, 0.964], ["B", 0.3691, 0.027, 0.6398], ["O", 0.2502, 0.498, 0.6972], ["O", 0.9871, 0.5518, 0.7952], ["O", 0.9243, 0.9333, 0.703], ["B", 0.472, 0.402, 0.6459], ["N", 0.943, 0.7817, 0.8713], ["O", 0.7127, 0.4381, 0.6899], ["N", 0.471, 0.1115, 0.6187], ["O", 0.5377, 0.9772, 0.8006], ["B", 0.4421, 0.6531, 0.6329], ["B", 0.5053, 0.8733, 0.8906], ["O", 0.3874, 0.3566, 0.9285], ["N", 0.8327, 0.328, 0.664], ["N", 0.5959, 0.523, 0.6572], ["B", 0.271, 0.3821, 0.6447], ["O", 0.0611, 0.3272, 0.7218], ["O", 0.5077, 0.0341, 0.964], ["N", 0.6315, 0.9979, 0.8803], ["N", 0.0243, 0.8682, 0.6656], ["O", 0.7761, 0.5223, 0.7438], ["B", 0.1166, 0.1156, 0.7954], ["O", 0.7853, 0.6707, 0.6238], ["N", 0.7938, 0.5789, 0.9052], ["B", 0.921, 0.379, 0.6394], ["B", 0.7786, 0.7227, 0.8069], ["N", 0.6411, 0.146, 0.8388], ["O", 0.4718, 0.8414, 0.9183], ["B", 0.551, 0.7219, 0.7813], ["O", 0.5832, 0.2423, 0.6613], ["B", 0.4914, 0.4876, 0.9348], ["B", 0.9402, 0.6389, 0.787], ["N", 0.7974, 0.8074, 0.9228], ["B", 0.2004, 0.8142, 0.9143], ["B", 0.7238, 0.6572, 0.9147], ["N", 0.1554, 0.7738, 0.8858], ["O", 0.8166, 0.7513, 0.7358], ["O", 0.229, 0.8788, 0.7423], ["N", 0.187, 0.6008, 0.8561], ["N", 0.2471, 0.0425, 0.6446], ["N", 0.1028, 0.1103, 0.8529], ["B", 0.3261, 0.6796, 0.7531], ["B", 0.6627, 0.1336, 0.8686], ["O", 0.344, 0.5238, 0.6419], ["O", 0.1236, 0.1125, 0.6779], ["N", 0.6308, 0.0948, 0.7191], ["B", 0.2374, 0.1532, 0.6603], ["B", 0.7246, 0.2648, 0.9119], ["O", 0.1432, 0.0261, 0.8079], ["B", 0.9957, 0.3616, 0.7416], ["B", 0.1457, 0.2419, 0.8513], ["O", 0.9923, 0.0698, 0.6242], ["B", 0.7937, 0.8625, 0.9509], ["B", 0.3169, 0.6391, 0.7], ["B", 0.7247, 0.8581, 0.8192], ["N", 0.9933, 0.7168, 0.7612], ["O", 0.1733, 0.936, 0.8497], ["N", 0.8199, 0.817, 0.8304], ["B", 0.0996, 0.6395, 0.8714], ["N", 0.8876, 0.2102, 0.9577], ["B", 0.8856, 0.6376, 0.8819], ["B", 0.9223, 0.7252, 0.67], ["B", 0.576, 0.1356, 0.7393], ["N", 0.8433, 0.3815, 0.9264], ["N", 0.2265, 0.9411, 0.9255], ["N", 0.7997, 0.6887, 0.6865], ["B", 0.8638, 0.6666, 0.7455], ["N", 0.5169, 0.5503, 0.9619], ["O", 0.1481, 0.3179, 0.6279], ["O", 0.2399, 0.441, 0.7984], ["B", 0.6237, 0.0257, 0.8234], ["B", 0.2935, 0.4036, 0.8214], ["B", 0.092, 0.8415, 0.8695], ["B", 0.334, 0.9569, 0.7606], ["B", 0.5678, 0.299, 0.7742], ["B", 0.8391, 0.7926, 0.7082], ["O", 0.6945, 0.3341, 0.619], ["B", 0.6631, 0.2791, 0.8262], ["O", 0.7695, 0.3993, 0.8369], ["O", 0.4625, 0.388, 0.6174], ["O", 0.5803, 0.5767, 0.9141], ["N", 0.3994, 0.3728, 0.822], ["B", 0.0269, 0.641, 0.6374], ["O", 0.3515, 0.7245, 0.677], ["N", 0.3013, 0.3731, 0.7337], ["B", 0.0104, 0.1956, 0.6293], ["N", 0.5808, 0.7, 0.6242], ["N", 0.2226, 0.7137, 0.9331], ["B", 0.3972, 0.8943, 0.8057], ["N", 0.6744, 0.7601, 0.795], ["O", 0.388, 0.7457, 0.6284], ["O", 0.3099, 0.9098, 0.7879], ["B", 0.8592, 0.8376, 0.8592], ["N", 0.1975, 0.3806, 0.8464], ["B", 0.369, 0.7998, 0.654], ["B", 0.26, 0.0433, 0.9423], ["B", 0.1277, 0.8967, 0.6452], ["O", 0.6077, 0.1647, 0.9239], ["B", 0.119, 0.4547, 0.849], ["B", 0.8907, 0.4382, 0.8518], ["O", 0.8706, 0.059, 0.9166], ["B", 0.5874, 0.2307, 0.6325], ["O", 0.8876, 0.386, 0.7334], ["N", 0.329, 0.3065, 0.6584], ["O", 0.8255, 0.6364, 0.7992], ["O", 0.6226, 0.2896, 0.9643], ["B", 0.8976, 0.0945, 0.9454], ["B", 0.715, 0.9551, 0.8633], ["B", 0.089, 0.6056, 0.9443], ["N", 0.95, 0.5592, 0.8697], ["N", 0.918, 0.9911, 0.9607], ["N", 0.8019, 0.9073, 0.8754], ["O", 0.9752, 0.3805, 0.8463], ["B", 0.6784, 0.0732, 0.6957], ["O", 0.6539, 0.2825, 0.7523], ["O", 0.2191, 0.3323, 0.9622], ["B", 0.1408, 0.0271, 0.8376], ["B", 0.7832, 0.4037, 0.7423], ["B", 0.9242, 0.3524, 0.9477], ["O", 0.4054, 0.6954, 0.9589], ["O", 0.3551, 0.7041, 0.7251], ["O", 0.9484, 0.6238, 0.6609]]}, "structure_after_r2scan": {"lattice_angstrom": [[9.567, 5.524, 0.0], [-9.567, 5.524, 0.0], [0.0, 0.0, 47.796]], "sites_fractional": [["Ga", 0.0028, 0.4974, 0.5872], ["Ga", 0.1578, 0.8247, 0.5891], ["Ga", 0.9993, 0.0038, 0.5879], ["Ga", 0.1712, 0.3346, 0.5858], ["Ga", 0.3341, 0.6769, 0.5855], ["Ga", 0.3536, 0.1698, 0.5888], ["Ga", 0.5019, 0.4909, 0.5855], ["Ga", 0.6533, 0.8125, 0.5902], ["Ga", 0.4979, 0.0119, 0.5865], ["Ga", 0.6752, 0.3389, 0.582], ["Ga", 0.8287, 0.6669, 0.587], ["Ga", 0.8322, 0.1651, 0.5886], ["N", 0.166, 0.6652, 0.5733], ["N", 0.3217, 0.9901, 0.573], ["N", 0.1768, 0.1688, 0.5754], ["N", 0.3358, 0.5053, 0.5752], ["N", 0.5029, 0.8415, 0.575], ["N", 0.5049, 0.3285, 0.5699], ["N", 0.6621, 0.6599, 0.5717], ["N", 0.8234, 0.9912, 0.5759], ["N", 0.6718, 0.1659, 0.5725], ["N", 0.8426, 0.5084, 0.5726], ["N", 0.9967, 0.836, 0.5749], ["N", 0.0016, 0.3288, 0.5736], ["Ga", 0.1662, 0.6671, 0.5326], ["Ga", 0.3308, 0.9985, 0.5328], ["Ga", 0.1688, 0.1662, 0.5336], ["Ga", 0.3339, 0.5008, 0.5329], ["Ga", 0.5021, 0.8357, 0.5333], ["Ga", 0.4996, 0.3321, 0.5309], ["Ga", 0.6667, 0.6664, 0.5321], ["Ga", 0.8309, 0.9982, 0.5341], ["Ga", 0.6676, 0.1657, 0.5321], ["Ga", 0.8352, 0.5025, 0.5322], ["Ga", 0.9998, 0.8339, 0.5335], ["Ga", 0.9995, 0.3326, 0.5327], ["N", 0.0, 0.5, 0.5193], ["N", 0.1667, 0.8333, 0.5193], ["N", 0.0, 0.0, 0.5193], ["N", 0.1667, 0.3333, 0.5193], ["N", 0.3333, 0.6667, 0.5193], ["N", 0.3333, 0.1667, 0.5193], ["N", 0.5, 0.5, 0.5193], ["N", 0.6667, 0.8333, 0.5193], ["N", 0.5, 0.0, 0.5193], ["N", 0.6667, 0.3333, 0.5193], ["N", 0.8333, 0.6667, 0.5193], ["N", 0.8333, 0.1667, 0.5193], ["Ga", 0.0, 0.5, 0.4784], ["Ga", 0.1667, 0.8333, 0.4784], ["Ga", 0.0, 0.0, 0.4784], ["Ga", 0.1667, 0.3333, 0.4784], ["Ga", 0.3333, 0.6667, 0.4784], ["Ga", 0.3333, 0.1667, 0.4784], ["Ga", 0.5, 0.5, 0.4784], ["Ga", 0.6667, 0.8333, 0.4784], ["Ga", 0.5, 0.0, 0.4784], ["Ga", 0.6667, 0.3333, 0.4784], ["Ga", 0.8333, 0.6667, 0.4784], ["Ga", 0.8333, 0.1667, 0.4784], ["N", 0.1667, 0.6667, 0.465], ["N", 0.3333, 1.0, 0.465], ["N", 0.1667, 0.1667, 0.465], ["N", 0.3333, 0.5, 0.465], ["N", 0.5, 0.8333, 0.465], ["N", 0.5, 0.3333, 0.465], ["N", 0.6667, 0.6667, 0.465], ["N", 0.8333, 1.0, 0.465], ["N", 0.6667, 0.1667, 0.465], ["N", 0.8333, 0.5, 0.465], ["N", 0.0, 0.8333, 0.465], ["N", 1.0, 0.3333, 0.465], ["Ga", 0.1667, 0.6667, 0.424], ["Ga", 0.3333, 1.0, 0.424], ["Ga", 0.1667, 0.1667, 0.424], ["Ga", 0.3333, 0.5, 0.424], ["Ga", 0.5, 0.8333, 0.424], ["Ga", 0.5, 0.3333, 0.424], ["Ga", 0.6667, 0.6667, 0.424], ["Ga", 0.8333, 1.0, 0.424], ["Ga", 0.6667, 0.1667, 0.424], ["Ga", 0.8333, 0.5, 0.424], ["Ga", 0.0, 0.8333, 0.424], ["Ga", 1.0, 0.3333, 0.424], ["N", 0.0, 0.5, 0.4106], ["N", 0.1667, 0.8333, 0.4106], ["N", 0.0, 0.0, 0.4106], ["N", 0.1667, 0.3333, 0.4106], ["N", 0.3333, 0.6667, 0.4106], ["N", 0.3333, 0.1667, 0.4106], ["N", 0.5, 0.5, 0.4106], ["N", 0.6667, 0.8333, 0.4106], ["N", 0.5, 0.0, 0.4106], ["N", 0.6667, 0.3333, 0.4106], ["N", 0.8333, 0.6667, 0.4106], ["N", 0.8333, 0.1667, 0.4106], ["Ga", 0.0, 0.5, 0.3697], ["Ga", 0.1667, 0.8333, 0.3697], ["Ga", 0.0, 0.0, 0.3697], ["Ga", 0.1667, 0.3333, 0.3697], ["Ga", 0.3333, 0.6667, 0.3697], ["Ga", 0.3333, 0.1667, 0.3697], ["Ga", 0.5, 0.5, 0.3697], ["Ga", 0.6667, 0.8333, 0.3697], ["Ga", 0.5, 0.0, 0.3697], ["Ga", 0.6667, 0.3333, 0.3697], ["Ga", 0.8333, 0.6667, 0.3697], ["Ga", 0.8333, 0.1667, 0.3697], ["N", 0.1667, 0.6667, 0.3563], ["N", 0.3333, 1.0, 0.3563], ["N", 0.1667, 0.1667, 0.3563], ["N", 0.3333, 0.5, 0.3563], ["N", 0.5, 0.8333, 0.3563], ["N", 0.5, 0.3333, 0.3563], ["N", 0.6667, 0.6667, 0.3563], ["N", 0.8333, 1.0, 0.3563], ["N", 0.6667, 0.1667, 0.3563], ["N", 0.8333, 0.5, 0.3563], ["N", 0.0, 0.8333, 0.3563], ["N", 1.0, 0.3333, 0.3563], ["H", 0.3333, 1.0, 0.3349], ["H", 0.1667, 0.1667, 0.3349], ["H", 0.3333, 0.5, 0.3349], ["H", 0.5, 0.8333, 0.3349], ["H", 0.6667, 0.6667, 0.3349], ["H", 0.6667, 0.1667, 0.3349], ["H", 0.8333, 0.5, 0.3349], ["H", 0.0, 0.8333, 0.3349], ["H", 1.0, 0.3333, 0.3349], ["Ga", 0.0067, 0.4941, 0.9982], ["Ga", 0.1687, 0.8371, 0.0034], ["Ga", 0.9916, 0.0064, 0.9967], ["Ga", 0.1681, 0.3336, 0.9979], ["Ga", 0.3394, 0.668, 0.9994], ["Ga", 0.3266, 0.1649, 0.9988], ["Ga", 0.499, 0.498, 0.9996], ["Ga", 0.6714, 0.8415, 0.002], ["Ga", 0.5062, 0.0069, 0.001], ["Ga", 0.6604, 0.3267, 0.0008], ["Ga", 0.8301, 0.6643, 0.0058], ["Ga", 0.8423, 0.1723, 0.9974], ["N", 0.1704, 0.6698, 0.0115], ["N", 0.3332, 0.0022, 0.0135], ["N", 0.1601, 0.1628, 0.0132], ["N", 0.3335, 0.5024, 0.0133], ["N", 0.499, 0.8358, 0.0137], ["N", 0.4946, 0.3314, 0.0135], ["N", 0.6663, 0.6664, 0.0152], ["N", 0.8321, 0.0057, 0.0149], ["N", 0.6751, 0.1697, 0.0144], ["N", 0.8358, 0.4982, 0.0118], ["N", 0.9992, 0.8363, 0.0114], ["N", 0.0059, 0.3343, 0.0142], ["Ga", 0.1674, 0.6657, 0.054], ["Ga", 0.3347, 0.0022, 0.0546], ["Ga", 0.1652, 0.1666, 0.0534], ["Ga", 0.3324, 0.4993, 0.0538], ["Ga", 0.4997, 0.8337, 0.0543], ["Ga", 0.4986, 0.3332, 0.054], ["Ga", 0.6647, 0.6662, 0.0553], ["Ga", 0.8335, 0.0021, 0.0545], ["Ga", 0.6694, 0.1669, 0.0543], ["Ga", 0.8336, 0.4977, 0.0541], ["Ga", 0.0003, 0.8362, 0.0545], ["Ga", 0.0007, 0.3318, 0.054], ["N", 0.0, 0.5, 0.0677], ["N", 0.1667, 0.8333, 0.0677], ["N", 0.0, 0.0, 0.0677], ["N", 0.1667, 0.3333, 0.0677], ["N", 0.3333, 0.6667, 0.0677], ["N", 0.3333, 0.1667, 0.0677], ["N", 0.5, 0.5, 0.0677], ["N", 0.6667, 0.8333, 0.0677], ["N", 0.5, 0.0, 0.0677], ["N", 0.6667, 0.3333, 0.0677], ["N", 0.8333, 0.6667, 0.0677], ["N", 0.8333, 0.1667, 0.0677], ["Ga", 0.0, 0.5, 0.1087], ["Ga", 0.1667, 0.8333, 0.1087], ["Ga", 0.0, 0.0, 0.1087], ["Ga", 0.1667, 0.3333, 0.1087], ["Ga", 0.3333, 0.6667, 0.1087], ["Ga", 0.3333, 0.1667, 0.1087], ["Ga", 0.5, 0.5, 0.1087], ["Ga", 0.6667, 0.8333, 0.1087], ["Ga", 0.5, 0.0, 0.1087], ["Ga", 0.6667, 0.3333, 0.1087], ["Ga", 0.8333, 0.6667, 0.1087], ["Ga", 0.8333, 0.1667, 0.1087], ["N", 0.1667, 0.6667, 0.1221], ["N", 0.3333, 1.0, 0.1221], ["N", 0.1667, 0.1667, 0.1221], ["N", 0.3333, 0.5, 0.1221], ["N", 0.5, 0.8333, 0.1221], ["N", 0.5, 0.3333, 0.1221], ["N", 0.6667, 0.6667, 0.1221], ["N", 0.8333, 1.0, 0.1221], ["N", 0.6667, 0.1667, 0.1221], ["N", 0.8333, 0.5, 0.1221], ["N", 0.0, 0.8333, 0.1221], ["N", 1.0, 0.3333, 0.1221], ["Ga", 0.1667, 0.6667, 0.163], ["Ga", 0.3333, 1.0, 0.163], ["Ga", 0.1667, 0.1667, 0.163], ["Ga", 0.3333, 0.5, 0.163], ["Ga", 0.5, 0.8333, 0.163], ["Ga", 0.5, 0.3333, 0.163], ["Ga", 0.6667, 0.6667, 0.163], ["Ga", 0.8333, 1.0, 0.163], ["Ga", 0.6667, 0.1667, 0.163], ["Ga", 0.8333, 0.5, 0.163], ["Ga", 0.0, 0.8333, 0.163], ["Ga", 1.0, 0.3333, 0.163], ["N", 0.0, 0.5, 0.1764], ["N", 0.1667, 0.8333, 0.1764], ["N", 0.0, 0.0, 0.1764], ["N", 0.1667, 0.3333, 0.1764], ["N", 0.3333, 0.6667, 0.1764], ["N", 0.3333, 0.1667, 0.1764], ["N", 0.5, 0.5, 0.1764], ["N", 0.6667, 0.8333, 0.1764], ["N", 0.5, 0.0, 0.1764], ["N", 0.6667, 0.3333, 0.1764], ["N", 0.8333, 0.6667, 0.1764], ["N", 0.8333, 0.1667, 0.1764], ["Ga", 0.0, 0.5, 0.2174], ["Ga", 0.1667, 0.8333, 0.2174], ["Ga", 0.0, 0.0, 0.2174], ["Ga", 0.1667, 0.3333, 0.2174], ["Ga", 0.3333, 0.6667, 0.2174], ["Ga", 0.3333, 0.1667, 0.2174], ["Ga", 0.5, 0.5, 0.2174], ["Ga", 0.6667, 0.8333, 0.2174], ["Ga", 0.5, 0.0, 0.2174], ["Ga", 0.6667, 0.3333, 0.2174], ["Ga", 0.8333, 0.6667, 0.2174], ["Ga", 0.8333, 0.1667, 0.2174], ["N", 0.1667, 0.6667, 0.2307], ["N", 0.3333, 1.0, 0.2307], ["N", 0.1667, 0.1667, 0.2307], ["N", 0.3333, 0.5, 0.2307], ["N", 0.5, 0.8333, 0.2307], ["N", 0.5, 0.3333, 0.2307], ["N", 0.6667, 0.6667, 0.2307], ["N", 0.8333, 1.0, 0.2307], ["N", 0.6667, 0.1667, 0.2307], ["N", 0.8333, 0.5, 0.2307], ["N", 0.0, 0.8333, 0.2307], ["N", 1.0, 0.3333, 0.2307], ["H", 0.3333, 1.0, 0.2521], ["H", 0.1667, 0.1667, 0.2521], ["H", 0.3333, 0.5, 0.2521], ["H", 0.5, 0.8333, 0.2521], ["H", 0.6667, 0.6667, 0.2521], ["H", 0.6667, 0.1667, 0.2521], ["H", 0.8333, 0.5, 0.2521], ["H", 0.0, 0.8333, 0.2521], ["H", 1.0, 0.3333, 0.2521], ["B", 0.3685, 0.7476, 0.936], ["B", 0.2253, 0.4086, 0.7209], ["B", 0.1432, 0.3629, 0.7872], ["N", 0.172, 0.6797, 0.7653], ["N", 0.5825, 0.2877, 0.8051], ["B", 0.4745, 0.3383, 0.8054], ["O", 0.4437, 0.0709, 0.7489], ["N", 0.8927, 0.2198, 0.6298], ["N", 0.4638, 0.3327, 0.7726], ["B", 0.8322, 0.9254, 0.9047], ["O", 0.3799, 0.9188, 0.6539], ["B", 0.7972, 0.1735, 0.657], ["B", 0.2973, 0.2833, 0.9494], ["B", 0.0757, 0.5515, 0.779], ["B", 0.5823, 0.1643, 0.9519], ["B", 0.688, 0.5338, 0.6795], ["N", 0.1128, 0.7761, 0.6278], ["B", 0.8692, 0.5171, 0.9242], ["B", 0.6548, 0.6265, 0.6352], ["N", 0.6763, 0.9347, 0.833], ["B", 0.5408, 0.6835, 0.9592], ["O", 0.7348, 0.2551, 0.8834], ["B", 0.1151, 0.7687, 0.7582], ["O", 0.4165, 0.7841, 0.8733], ["B", 0.7084, 0.3301, 0.6731], ["O", 0.3496, 0.8504, 0.8305], ["B", 0.0159, 0.9652, 0.6826], ["O", 0.9805, 0.6234, 0.9389], ["N", 0.0861, 0.2183, 0.7926], ["B", 0.3264, 0.7598, 0.852], ["N", 0.2944, 0.1567, 0.9597], ["N", 0.717, 0.0477, 0.6699], ["N", 0.4199, 0.7094, 0.7648], ["B", 0.3793, 0.3477, 0.7537], ["N", 0.0489, 0.472, 0.9608], ["N", 0.0027, 0.5005, 0.6264], ["N", 0.0694, 0.4202, 0.7716], ["N", 0.6678, 0.8081, 0.9635], ["B", 0.3669, 0.0202, 0.6401], ["O", 0.2959, 0.5146, 0.7008], ["O", 0.9688, 0.5482, 0.7954], ["O", 0.9123, 0.9248, 0.7019], ["B", 0.466, 0.3912, 0.6463], ["N", 0.9217, 0.76, 0.8702], ["O", 0.7102, 0.43, 0.6899], ["N", 0.4674, 0.1081, 0.6189], ["O", 0.5391, 0.9846, 0.7993], ["B", 0.4342, 0.6398, 0.6339], ["B", 0.5092, 0.8809, 0.8918], ["O", 0.3911, 0.3566, 0.9279], ["N", 0.8259, 0.3154, 0.6638], ["N", 0.5912, 0.5119, 0.657], ["B", 0.2648, 0.3695, 0.6458], ["O", 0.0814, 0.3613, 0.7224], ["O", 0.5099, 0.0361, 0.9641], ["N", 0.6378, 0.9989, 0.8809], ["N", 0.0238, 0.8573, 0.6675], ["O", 0.769, 0.519, 0.743], ["B", 0.0868, 0.1353, 0.8111], ["O", 0.7822, 0.6658, 0.624], ["N", 0.7944, 0.5708, 0.9068], ["B", 0.9162, 0.3692, 0.6399], ["B", 0.7305, 0.6855, 0.8073], ["N", 0.6511, 0.1437, 0.8387], ["O", 0.4762, 0.842, 0.9196], ["B", 0.523, 0.7152, 0.7782], ["O", 0.5778, 0.2344, 0.6616], ["B", 0.4962, 0.4862, 0.9341], ["B", 0.9118, 0.6276, 0.7879], ["N", 0.8049, 0.8062, 0.922], ["B", 0.1913, 0.8056, 0.9168], ["B", 0.7286, 0.6552, 0.9148], ["N", 0.1417, 0.7762, 0.8886], ["O", 0.7943, 0.7427, 0.7348], ["O", 0.2032, 0.8984, 0.7464], ["N", 0.1904, 0.6322, 0.8537], ["N", 0.2441, 0.0318, 0.6458], ["N", 0.1279, 0.1899, 0.8732], ["B", 0.3022, 0.6977, 0.7515], ["B", 0.6704, 0.1333, 0.8685], ["O", 0.3357, 0.5112, 0.6425], ["O", 0.1152, 0.1029, 0.6774], ["N", 0.6361, 0.105, 0.7178], ["B", 0.2321, 0.1424, 0.661], ["B", 0.7302, 0.2633, 0.9117], ["O", 0.0842, 0.047, 0.8298], ["B", 0.0133, 0.3832, 0.7438], ["B", 0.1881, 0.3124, 0.8622], ["O", 0.9879, 0.0588, 0.6244], ["B", 0.7995, 0.8588, 0.95], ["B", 0.325, 0.6486, 0.7008], ["B", 0.6826, 0.8225, 0.8203], ["N", 0.9684, 0.7205, 0.7641], ["O", 0.1452, 0.9829, 0.8717], ["N", 0.7609, 0.7638, 0.8327], ["B", 0.0969, 0.6497, 0.8717], ["N", 0.8901, 0.2055, 0.9582], ["B", 0.8759, 0.6202, 0.8818], ["B", 0.919, 0.7147, 0.6712], ["B", 0.5745, 0.1382, 0.7385], ["N", 0.8494, 0.3771, 0.9266], ["N", 0.2074, 0.9188, 0.9331], ["N", 0.7933, 0.6794, 0.6861], ["B", 0.8449, 0.664, 0.7465], ["N", 0.5231, 0.5467, 0.9618], ["O", 0.1423, 0.3066, 0.6286], ["O", 0.2701, 0.4601, 0.7988], ["B", 0.6215, 0.0208, 0.8229], ["B", 0.3183, 0.4246, 0.8229], ["B", 0.068, 0.8454, 0.877], ["B", 0.3234, 0.9744, 0.7614], ["B", 0.5704, 0.2962, 0.776], ["B", 0.8259, 0.7838, 0.7075], ["O", 0.6892, 0.3327, 0.6194], ["B", 0.6718, 0.2761, 0.8266], ["O", 0.779, 0.3958, 0.837], ["O", 0.4518, 0.3771, 0.6174], ["O", 0.5844, 0.581, 0.9142], ["N", 0.4135, 0.3777, 0.8252], ["B", 0.0231, 0.6317, 0.6382], ["O", 0.3821, 0.7267, 0.6762], ["N", 0.2964, 0.3584, 0.7366], ["B", 0.0047, 0.184, 0.6297], ["N", 0.5725, 0.6871, 0.6243], ["N", 0.2232, 0.7044, 0.9332], ["B", 0.4009, 0.9262, 0.8065], ["N", 0.6329, 0.7328, 0.795], ["O", 0.3776, 0.7304, 0.6277], ["O", 0.3132, 0.9466, 0.7896], ["B", 0.8317, 0.8087, 0.8588], ["N", 0.2392, 0.4346, 0.8478], ["B", 0.376, 0.7958, 0.6538], ["B", 0.2543, 0.038, 0.9447], ["B", 0.1256, 0.8863, 0.6469], ["O", 0.6112, 0.1651, 0.9239], ["B", 0.1417, 0.4889, 0.8472], ["B", 0.9035, 0.4413, 0.8508], ["O", 0.867, 0.0539, 0.9167], ["B", 0.5834, 0.2268, 0.6329], ["O", 0.8932, 0.3912, 0.737], ["N", 0.3243, 0.2951, 0.6589], ["O", 0.7859, 0.6082, 0.7981], ["O", 0.6266, 0.2913, 0.9642], ["B", 0.8983, 0.0902, 0.945], ["B", 0.7102, 0.9474, 0.8629], ["B", 0.091, 0.599, 0.9449], ["N", 0.9501, 0.5518, 0.8709], ["N", 0.9209, 0.9885, 0.9604], ["N", 0.8008, 0.9027, 0.8746], ["O", 0.9994, 0.3992, 0.844], ["B", 0.6721, 0.0678, 0.6949], ["O", 0.6534, 0.2795, 0.7533], ["O", 0.2251, 0.3357, 0.962], ["B", 0.1184, 0.0764, 0.8588], ["B", 0.7837, 0.4042, 0.7437], ["B", 0.9278, 0.3474, 0.9478], ["O", 0.4097, 0.6917, 0.9592], ["O", 0.3008, 0.7114, 0.7224], ["O", 0.9452, 0.6131, 0.6618]]}, "definitions": "The barrier for holes is the channel's valence edge less the insulator's, and that for electrons is the insulator's conduction edge less the channel's. By our own rule, the glass's valence edge passes over one filled level for every 20 anions, which in oxides usually puts it 0.2 to 0.7 eV under the highest, and with nitrogen can put it further. Its conduction edge passes over up to as many empty levels that are spread over fewer than ten atoms.", "notes_on_the_results": {"why_null": "Most of this design's stacks have no gap, so charge can cross their interfaces and pin the line-up. The mean barriers are left null, as are those of each stack with no gap."}, "run_times": ["r²SCAN and HSE06 on the channel's crystal (4 atoms): 11 s on 16 vCPUs (Intel Xeon).", "melt, quench and vibrations of the glass with PET-MAD, 6 runs (143 atoms): 3,389 to 4,560 s each on 4 vCPUs (AMD EPYC).", "r²SCAN relaxation of the glass in the DFT code, 6 runs (143 atoms): 222 to 706 s each on 16 vCPUs (AMD EPYC).", "levels of the glass in the DFT code, once with HSE06 and twice with dielectric-dependent PBE0, 6 runs (143 atoms): 237 to 457 s each on 16 vCPUs (AMD EPYC, Intel Xeon).", "melt and quench of the insulator on the channel with PET-MAD, 10 runs (327 atoms): 927 to 4,980 s each on 16 vCPUs (AMD EPYC, Intel Xeon).", "r²SCAN relaxation of the stack in the DFT code, 10 runs (417 atoms): 541 to 2,283 s each on 16 vCPUs (AMD EPYC, Intel Xeon)."]}